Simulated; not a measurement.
{"formula": "Cs2Ce2S5", "space_group": "Cmce", "property": "spin–orbit splittings at the band edges", "method": {"name": "r²SCAN with spin–orbit coupling", "program": "dft", "known_error": "In our tests on 11 semiconductors with no atom heavier than tellurium, r²SCAN's split-off energies were typically 5% under the measured ones (in Carrier and Wei, arXiv:cond-mat/0403409), while its gaps are usually too narrow, and its spin splittings have had only one test against measurement (Sakano et al., arXiv:1205.3005)."}, "notes": ["The bands, and so the gap, were made self-consistent with spin–orbit coupling, with no atom moved.", "The crystal has an inversion, which with time reversal keeps every level twofold, so no band's spins are split.", "Coordinates of k are in the reciprocal axes of the conventional cell.", "The remaining notes are on the crystal's structure and ground state.", "r²SCAN leaves the 4f electron of trivalent Ce at the Fermi level, which can make an insulator a metal. A partly filled 4f shell has several states in r²SCAN, and a calculation can end in one that is up to 0.1 eV per atom above the lowest."], "caution": "The crystal's structure or ground state is in some doubt; see the notes after the results.", "structure": {"cell": {"a": 16.695, "b": 7.744, "c": 7.751}, "sites": [["Cs", "8d", 0.2087, 0, 0], ["Ce", "8f", 0, 0.1659, 0.3341], ["S", "4a", 0, 0, 0], ["S", "16g", 0.1028, 0.1436, 0.6435]], "relaxed_in": "r²SCAN+rVV10", "starting_structure": "a calculated one from the Alexandria database"}, "values": {"r²SCAN_gap_without_the_coupling_eV": 0.72, "r²SCAN_gap_with_the_coupling_eV": 0.59, "valence_top_at": "Γ", "conduction_bottom_at": "zone-boundary point k = (1, 0, 0)", "valence_spin_splitting_meV": 0, "valence_spin_splitting_coefficient_α_eV_Å": 0, "conduction_spin_splitting_meV": 0, "conduction_spin_splitting_coefficient_α_eV_Å": 0}, "ground_state": {"method": "r²SCAN+rVV10", "program": "dft", "energy_above_hull_meV_per_atom": 24, "magnetic_order": "none"}, "notes_on_the_results": {"notes": ["Without the coupling, the valence edge at Γ has three levels within 29 meV. With it, the second pair of levels there lies 62 meV lower than the first, and the third 105 meV lower. The closest fit to one threefold level has a split-off energy of 71 meV. That doesn't count as a value, since the fit misses one of the levels by 23 meV.", "Without the coupling, the conduction edge at the zone-boundary point k = (1, 0, 0) has three levels within 86 meV. With it, the second pair of levels there lies 84 meV higher than the first, and the third 117 meV higher. The closest fit to one threefold level has a split-off energy of 73 meV. That doesn't count as a value, since they may be unrelated f levels of Ce.", "The remaining notes are on the crystal's structure and ground state.", "At its size, the gap in r²SCAN+rVV10 is typically 20 to 40% too narrow, by our tests, and can be under half the real one.", "Its Ce comes out tetravalent, with no moment, which is doubtful in a compound without N, O, F or Cl: in our tests Ce was trivalent in all 30 such compounds that had a gap and a measured structure, though most of their formulas ask for that. So the real crystal, if it exists, may have moments on Ce, and then a narrower gap or none, whatever the method's usual error."]}, "run_times": {"this_property": ["r²SCAN single point, 2 runs (18 atoms): 7 s (3×3×3 k-mesh) and 15 s (90 k-points) on 4 vCPUs (AMD EPYC).", "r²SCAN single point with band energies (18 atoms, 48 k-points, bands at 77 k-points): 37 s on 16 vCPUs (Intel Xeon).", "r²SCAN single point with band energies (18 atoms, 48 k-points, bands at 8 k-points): 13 s on 4 vCPUs (AMD EPYC).", "r²SCAN+SOC single point with band energies (18 atoms, 36 k-points, with a search for the band edges over many further k-points): 36 s on 16 vCPUs (Intel Xeon).", "Together these used 22 vCPU-minutes."]}}